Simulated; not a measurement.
{"formula": "YZr3F15", "space_group": "P-1", "property": "refractive index and optical absorption", "method": {"name": "r²SCAN by independent particles, moved to HSE06's gap, without excitons, local fields, phonons or spin–orbit coupling", "program": "dft", "known_error": "In our tests on 54 crystals with direct gaps over 1.2 eV, it missed the refractive index measured below the gap by 3% on average, while Abbe numbers were about a quarter too high, and absorption near the edge was often only half the measured."}, "notes": ["The onsets rest on HSE06's gap, which is too narrow in such halides, and leave out excitons, which lower a real edge and so take back part of that error. In our tests on five, that gap lay from 1.5 eV under the measured edge of absorption to 0.3 above it.", "The remaining notes are on the crystal's structure and ground state.", "The gap of a halide in r²SCAN is typically 25 to 35% too narrow, by our tests."], "values": {"refractive_index_at_long_wavelengths": 1.55, "electronic_permittivity": 2.4, "refractive_index_at_589_nm": 1.56, "refractive_index_at_589_nm_by_polarisation": {"at 39° from c": 1.55, "at 24° from b": 1.56, "at 60° from c": 1.57}, "birefringence_at_long_wavelengths": 0.017, "birefringence_at_589_nm": 0.017, "abbe_number": 78, "onset_of_direct_absorption_at_1_per_μm_eV": 8.23, "onset_above_band_gap_eV": 0.11, "onset_of_direct_absorption_at_10_per_μm_eV": 8.65, "direct_absorption_at_589_nm_per_μm": 0, "efficiency_of_an_ideal_solar_cell_0.5_μm_thick_by_direct_absorption_percent": 0.0}, "structure": {"cell": {"a": 8.091, "b": 8.089, "c": 16.194, "alpha": 100.18, "beta": 100.1, "gamma": 100.06}, "sites": [["Y", "2i", 0.1769, 0.3241, 0.1257], ["Y", "2i", 0.2514, 0.819, 0.5881], ["Zr", "2i", 0.1751, 0.32, 0.6259], ["Zr", "2i", 0.2484, 0.2467, 0.8747], ["Zr", "2i", 0.2491, 0.2543, 0.3767], ["Zr", "2i", 0.2519, 0.825, 0.0874], ["Zr", "2i", 0.3237, 0.7548, 0.3375], ["Zr", "2i", 0.324, 0.7464, 0.8389], ["F", "2i", 0.0057, 0.7719, 0.6406], ["F", "2i", 0.0063, 0.7744, 0.1392], ["F", "2i", 0.0318, 0.7483, 0.4759], ["F", "2i", 0.046, 0.7539, 0.9853], ["F", "2i", 0.0528, 0.6896, 0.3237], ["F", "2i", 0.0647, 0.6798, 0.8237], ["F", "2i", 0.1503, 0.0609, 0.5933], ["F", "2i", 0.1519, 0.0398, 0.092], ["F", "2i", 0.1808, 0.536, 0.5769], ["F", "2i", 0.1886, 0.5654, 0.0748], ["F", "2i", 0.2216, 0.9946, 0.3601], ["F", "2i", 0.2262, 0.2222, 0.2497], ["F", "2i", 0.2243, 0.2197, 0.7462], ["F", "2i", 0.2224, 0.9901, 0.8638], ["F", "2i", 0.2474, 0.529, 0.7323], ["F", "2i", 0.2571, 0.5494, 0.2367], ["F", "2i", 0.2774, 0.5043, 0.8894], ["F", "2i", 0.2738, 0.5121, 0.3891], ["F", "2i", 0.2758, 0.272, 0.5047], ["F", "2i", 0.2833, 0.2747, 0.0016], ["F", "2i", 0.3118, 0.8525, 0.2211], ["F", "2i", 0.3252, 0.843, 0.7323], ["F", "2i", 0.355, 0.82, 0.4672], ["F", "2i", 0.351, 0.8125, 0.9738], ["F", "2i", 0.4459, 0.3445, 0.6568], ["F", "2i", 0.4622, 0.3518, 0.1613], ["F", "2i", 0.464, 0.0371, 0.1195], ["F", "2i", 0.4737, 0.0416, 0.6341], ["F", "2i", 0.4946, 0.7291, 0.1145], ["F", "2i", 0.496, 0.7112, 0.6082]], "relaxed_in": "r²SCAN", "starting_structure": "a calculated one from the Materials Project"}, "ground_state": {"method": "r²SCAN", "program": "dft", "energy_above_hull_meV_per_atom": 0, "magnetic_order": "none"}, "notes_on_the_results": {"notes": ["Every transition is moved up by 1.57 eV, which makes the least direct gap 8.12 eV, as in HSE06. That is also its band gap, to within 0.02 eV. The calculated cell is nearly 2 copies of a smaller one, whose bands it folds together, so the least direct gap here may be an indirect gap of that smaller cell.", "The transition across r²SCAN's least direct gap, at Γ in this cell's folded zone, is forbidden or nearly so: its Kane energy 2|p|²/m is under 0.01 eV. The first transition at that point whose mean Kane energy is 1 eV or more lies 1.06 eV higher.", "Some polarisation reaches 1 per μm at 8.18 eV, and at 8.43 eV all of them do, a spread of 0.25 eV. The first polarisation lies at 37° from a and the last at 54° from b, 84° apart.", "Up to 15 eV, the mean ε₂, smoothed by 0.1 eV, has peaks of 2.4 at 10.1 eV and 3.2 at 12.0 eV."]}, "run_times": {"this_property": ["HSE06 single point with band energies (76 atoms, 4 k-points, bands at 6 k-points): 69 s on 32 vCPUs (Intel Xeon).", "r²SCAN single point with independent-particle optics (76 atoms, 24 k-points, 631 bands, k·p interpolation between the k-points): 4.3 min on 16 vCPUs (Intel Xeon).", "r²SCAN single point with independent-particle optics (76 atoms, 24 k-points, 1 k-point for the optics, 243 empty bands): 2.3 min on 16 vCPUs (Intel Xeon).", "Together these used 2.4 vCPU-hours."]}}